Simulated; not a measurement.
{"formula": "Ti3Te4", "space_group": "C2/m", "property": "dilute substitutional solute", "of": {"solute": "Ir"}, "method": {"name": "r²SCAN+rVV10 supercell, relaxed in a fixed cell and corrected for its strain", "program": "dft", "known_error": "In pure non-magnetic metals, plain r²SCAN missed 22 measured heats of solution by 0.13 eV on average and up to 0.5, 32 changes of volume by 0.6 Å³ and up to 3.8, with transition metals' the worst, and 18 bindings with a vacancy by 0.07 eV and up to 0.2, and all three heats at saturation were 0.3 to 0.7 eV too high; no compound was checked; no magnet was checked in this functional."}, "notes": ["One atom of Ir took the place of one of Te or Ti in a ferrimagnetic supercell of 56 atoms that repeats every 10.4 Å, and the atoms were relaxed in the fixed cell. Each of four unlike sites was calculated.", "An element's sites are numbered in the order in which the structure lists them.", "The values leave out spin–orbit coupling.", "The remaining notes are on the crystal's structure and ground state.", "r²SCAN+rVV10 can give a metal moments that are too large, or that the real one lacks, and can choose the wrong order."], "structure": {"cell": {"a": 14.501, "b": 3.855, "c": 6.981, "beta": 117.95}, "sites": [["Ti", "2a", 0, 0, 0], ["Ti", "4i", 0.2505, 0, 0.298], ["Te", "4i", 0.1091, 0, 0.4516], ["Te", "4i", 0.3635, 0, 0.0312]], "relaxed_in": "r²SCAN+rVV10", "starting_structure": "a calculated one from the Materials Project"}, "values": {"replaces": "Te", "site": ["Te", "4i", 0.3635, 0, 0.0312], "heat_of_solution_from_its_element_eV": 0.97, "chemical_potential_of_the_replaced_atom_for_that_heat_from_its_element_eV": -1.14, "replaces_at_saturation": "Ti", "site_at_saturation": ["Ti", "2a", 0, 0, 0], "heat_of_solution_at_saturation_eV": 1.99, "change_of_volume_Å3_per_solute_atom": -13.1}, "ground_state": {"method": "r²SCAN+rVV10", "program": "dft", "energy_above_hull_meV_per_atom": 0, "magnetic_order": "ferrimagnetic"}, "notes_on_the_results": {"notes": ["Its heat of solution on Te2 is 0.97 eV, counted from fcc Ir (space group Fm-3m). That is for the growth of the host that favours the solute most, with a chemical potential, counted from the element at 0 K, of −1.14 eV for Te, in equilibrium with solid Ti₅Te₄ from the Materials Project. The heat would be 1.07 eV on Te1, 1.08 eV on Ti1 and 1.18 eV on Ti2, in the growth that favours each. So those differences needn't be site preferences. The Ir prefers the site of Te2 to that of Ti1 by 0.58 eV where the host is grown poorest in Te, and the site of Ti1 to that of Te2 by 0.24 eV where it is poorest in Ti. At saturation the heat on Ti1 is 1.99 eV, with chemical potentials, counted from the elements at 0 K, of −0.90 eV for Ir and −0.99 eV for Ti, in equilibrium with solid TiIr from OQMD and solid Ti₅Te₈ from the Materials Project. That heat depends on how stable solid TiIr really is, for which only a predicted structure was used. The higher the heat at saturation, the less dissolves.", "With the Ir on Te2, relaxing moves the nearest atoms: 5 Ti by 0.12 to 0.31 Å inwards. The Ir ends 0.12 Å off the site, and as nearest neighbours has 5 Ti at 2.48 to 2.82 Å. By the cell's stress and the host's bulk modulus, each atom of Ir would shrink the crystal by 13.1 Å³, or 53% of a mean atom's volume. For the fixed cell's strain, 0.02 eV has been taken off its energy there. The Ir has next to no moment. It changes the crystal's net moment by −0.07 μB.", "On Te1 the Ir would change the volume by −8.4 Å³, has next to no moment, and has 4 Ti at 2.31 to 2.80 Å. On Ti1 it would change the volume by −7.8 Å³, has a moment of 0.19 μB along the host's, and has 6 Te at 2.73 Å and 2 Ti at 3.22 Å. On Ti2 it would change the volume by −5.0 Å³, has a moment of 0.20 μB against the host's, and has 6 Te at 2.69 to 2.86 Å and 1 Ti at 3.23 Å.", "No site between the atoms was calculated. Each cell was relaxed again after the Ir had been pushed 0.3 Å off its place, so that no symmetry could hold it. That lowered the cell's energy by 0.03 eV for the lone Ir on Ti1, and the results above are for that form. A lower form may still have been missed. Zero-point motion and the entropy of vibrations are left out."]}, "run_times": {"this_property": ["Choice of a supercell: 4 s on 16 vCPUs (AMD EPYC).", "r²SCAN+rVV10 single point (7 atoms, 864 k-points, spin-polarised): 2.9 min on 16 vCPUs (AMD EPYC).", "r²SCAN+rVV10 single point, 21 runs (spin-polarised): from 78 s (56 atoms, 18 k-points) to 16 min (56 atoms, 108 k-points) on 16 vCPUs (AMD EPYC), summing to 1.9 h.", "r²SCAN+rVV10 relaxation in a fixed cell, 15 runs (56 atoms, 18 k-points, spin-polarised): from 98 s (4 steps) to 18 min (7 steps) on 16 vCPUs (AMD EPYC), summing to 91 min.", "Together these used 55 vCPU-hours.", "Its runs, timed or not, include those on the perfect crystal, but not any shared ones behind its elements' energies and its competing phases."]}}